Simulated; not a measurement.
{"formula": "Mg3Ni20P6", "space_group": "Fm-3m", "property": "optical response and colour of a metal", "method": {"name": "r²SCAN", "program": "dft", "known_error": "In our tests on 21 metals, its reflectance near 633 nm missed the measured one by 4 percentage points in the median, but by 19 to 28 in copper, TiN and AuAl₂, and in an earlier test by 38 in VN."}, "notes": ["The spectrum is that of independent particles, without local fields or spin–orbit coupling. The free electrons' damping isn't calculated, but taken as 0.1 eV. The transitions between bands are smeared by 0.1 eV, and their lifetimes, which would smooth peaks and dips, are left out.", "A reflectance is a flat surface's at normal incidence, and the colour is that of its mirror reflection in daylight. They and ε are means over polarisations. The film is free-standing and has that mean ε, and the sunlight is AM1.5G. The sphere is far smaller than the wavelength, and a value for a range is a mean over photon energy."], "caution": "Some of these results are doubtful; see the notes after them.", "structure": {"cell": {"a": 10.997}, "sites": [["Mg", "4a", 0, 0, 0], ["Mg", "8c", 0.25, 0.25, 0.25], ["Ni", "32f", 0.3843, 0.3843, 0.3843], ["Ni", "48h", 0, 0.175, 0.175], ["P", "24e", 0.2639, 0, 0]], "relaxed_in": "r²SCAN", "starting_structure": "a calculated one from the Materials Project"}, "values": {"unscreened_plasma_energy_of_free_electrons_eV": null, "lowest_plasmon_eV": null, "interband_onset_eV": null, "reflectance_percent": {"450 nm": 50, "550 nm": 47, "633 nm": 57, "650 nm": 60}, "permittivity_at_633_nm": {"ε1": -5.4, "ε2": 15}, "interband_ε2": {"0.5 eV": 73, "0.75 eV": 52, "1 eV": 50, "1.25 eV": 37, "1.5 eV": 29, "2 eV": 14, "3 eV": 12, "5 eV": 6.3}, "plasmonic_quality_−ε1/ε2_at_633_nm": 0.35, "colour_CIELAB": {"L*": 75, "a*": 6, "b*": -1, "C*": 6}, "sunlight_absorbed_by_an_opaque_piece_percent": 42, "daylight_through_a_10_nm_film_percent": 31, "absorption_of_a_small_sphere_in_water_um2_per_um3": {"400 to 700 nm": 18, "700 to 1350 nm": 4.6}, "mean_interband_ε2_from_800_to_2500_nm": 46}, "ground_state": {"method": "r²SCAN", "program": "dft", "energy_above_hull_meV_per_atom": 0, "magnetic_order": "none"}, "notes_on_the_results": {"notes": ["In this method it is a semimetal, whose few free carriers depend on how the Fermi level is smeared. Their plasma energy comes out about 1.3 eV, which is too rough to count as a value, and the plasmon gets none either.", "The mean ε₂ of the transitions between bands is already over 1 at 0.3 eV, the lowest energy that is looked at, so no onset is given.", "The absorption of a small sphere of it in water has no strong, clear peak between 0.5 and 5 eV, but rises to 71 μm² per μm³ by 5 eV. The sphere's plasmon needs ε₁ near −3.5 and a small ε₂.", "The remaining notes are on the crystal's structure and ground state.", "The ground state's bands, in r²SCAN, touch or overlap only slightly, and that functional can close a real gap."]}, "run_times": {"this_property": ["r²SCAN single point with independent-particle optics (29 atoms, 6×6×6 k-mesh, 208 empty bands): 42 min on 16 vCPUs (AMD EPYC)."]}}